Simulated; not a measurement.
{"formula": "V2Pd8Si", "space_group": "Immm", "property": "relaxed structure and formation energy", "method": {"name": "r²SCAN", "program": "dft", "known_error": "On magnetic metals in our tests, it missed measured formation enthalpies by 0.08 eV per atom and volumes by 2% on average. Its competing phases and elements may have used any of our builds. Put on one zero, their energies agreed within 0.13 meV per atom in nine of ten, but about one magnetic run in fifty ended in another state."}, "notes": ["A learned potential took the relaxation's first steps, and DFT finished it. No distortion of lower symmetry was looked for, except any that an order of spins or orbitals brings, so the crystal may be unstable against one.", "The hull is built from a list of measured and predicted phases of these elements, in the same method. Most of those were relaxed by a learned potential and then loosely by DFT, which in a few left the potential's cell as it was.", "In our tests the cohesive energies of 22 transition metals missed by 0.4 eV per atom on average, and a compound carries its elements' errors in proportion.", "The states at the Fermi level are averaged over about 0.1 eV.", "A label such as Pd1 counts that element's sites, in the structure's order.", "The formation energy is relative to bcc V, fcc Pd (ferromagnetic in r²SCAN, unlike the real metal; the moments lower that metal by about 10 meV per Pd atom) and diamond Si.", "Our list of phases has no other structure of this formula, so none was compared.", "r²SCAN can give a metal moments that are too large, or that the real one lacks, and can choose the wrong order."], "values": {"formation_energy_eV_per_atom": -0.349, "energy_above_hull_meV_per_atom": 59, "cohesive_energy_eV_per_atom": 4.6, "band_gap_eV": 0.0, "states_at_fermi_level_per_eV_per_atom": 0.65, "unenhanced_sommerfeld_coefficient_mJ_per_K2_per_mol_of_atoms": 1.54, "density_g_per_cm3": 10.01, "volume_Å3_per_atom": 14.8, "magnetic_order": "antiferromagnetic", "kind_of_order_is_decided_in_this_method": true, "net_moment_μB_per_formula_unit": 0.0, "dimensions_of_bonding": 3, "is_polar": false, "nearest_neighbours_Å": {"Pd–Si": 2.31, "Pd–Pd": 2.66, "V–Pd": 2.68}, "neighbours": {"V": "12 Pd at 2.68 to 2.88 Å [anticuboctahedron]", "Pd1": "2 Si at 2.62 Å, 8 Pd at 2.75 to 2.85 Å and 2 V at 2.88 Å", "Pd2": "8 Pd (2 at 2.71, 4 at 2.73 and 2 at 2.85 Å) and 4 V (2 at 2.74 and 2 at 2.79 Å) [anticuboctahedron]", "Pd3": "1 Si at 2.31 Å, 7 Pd at 2.66 to 2.92 Å and 3 V (2 at 2.68 and 1 at 2.73 Å)", "Si": "8 Pd (4 at 2.31 and 4 at 2.62 Å) [cube]"}, "shortest_distances_of_other_pairs_Å": {"V–V": 3.89}, "lowest_mixture_of_other_formulas": [{"formula": "Pd3Si", "space_group": "Pnma", "share_of_atoms": 0.364, "formation_energy_eV_per_atom": -0.608, "structure_is_from": "the Materials Project"}, {"formula": "VPd3", "space_group": "I4/mmm", "share_of_atoms": 0.364, "formation_energy_eV_per_atom": -0.278, "structure_is_from": "the Materials Project"}, {"formula": "VPd2", "space_group": "Immm", "share_of_atoms": 0.273, "formation_energy_eV_per_atom": -0.314, "structure_is_from": "the Materials Project"}], "energy_above_that_mixture_meV_per_atom": 59}, "structure": {"cell": {"a": 4.409, "b": 5.578, "c": 13.241}, "sites": [["V", "4i", 0, 0, 0.1908], ["Pd", "4g", 0, 0.2463, 0], ["Pd", "4j", 0.5, 0, 0.3133], ["Pd", "8l", 0, 0.2614, 0.3647], ["Si", "2c", 0.5, 0.5, 0]], "relaxed_in": "r²SCAN", "before_relaxation": {"source": "a calculated one from the Alexandria database", "space_group": "Immm", "cell": {"a": 4.437, "b": 5.605, "c": 13.3}, "sites": [["V", "4i", 0, 0, 0.1905], ["Pd", "4g", 0, 0.2452, 0], ["Pd", "4j", 0.5, 0, 0.3124], ["Pd", "8l", 0, 0.2623, 0.3641], ["Si", "2c", 0.5, 0.5, 0]]}}, "run_times": {"relaxation_and_ground_state": ["The learned potential PET-OMat, first guess at the structure, which DFT may not use (11 atoms): 7 s on 4 vCPUs (Intel Xeon).", "r²SCAN single point, 2 runs (11 atoms): 15 s (64 k-points, spin-polarised) and 15 s (320 k-points, light settings) on 4 vCPUs (AMD EPYC).", "r²SCAN single point, 15 runs (spin-polarised): from 9 s (11 atoms, 480 k-points, light settings) to 55 s (22 atoms, 240 k-points, light settings) on 16 vCPUs, summing to 6.4 min.", "r²SCAN relaxation, 2 runs (spin-polarised, 5 steps): 16 s (11 atoms, 240 k-points) and 27 s (22 atoms, 120 k-points) on 16 vCPUs (AMD EPYC).", "r²SCAN single point with band energies (22 atoms, 270 k-points, bands at 160 k-points, spin-polarised): 82 s on 16 vCPUs (AMD EPYC).", "Together these used 2.3 vCPU-hours."]}}